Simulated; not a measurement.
{"formula": "YAlSe3", "space_group": "Ama2", "property": "Pockels effect", "method": {"name": "r²SCAN perturbation theory for χ⁽²⁾, the Raman tensors and the Born charges, and r²SCAN+rVV10 finite displacements for the vibrations at Γ, in a clamped cell at 0 K and at low optical frequency", "program": "The DFT code, with our own scripts for combining those by Veithen, Gonze and Ghosez's formula", "known_error": "In our tests on ten bulk crystals with gaps over 1.5 eV in r²SCAN, a main entry was typically 16% from the measured one and 0.6 to 1.3 times it, but three or four times off against films of AlN and GaN, and other entries were rougher."}, "notes": ["r is in Voigt's notation, with x, y and z along a, b and c. Symmetry gives the entries that aren't listed, and all change sign in the inverted crystal.", "Each largest value is over all polarisations of the light and directions of the field. The field's sense, which isn't given, is the one that makes r positive, and its parts' signs follow that.", "A field E changes the refractive index n by −n³rE/2.", "The remaining notes are on the crystal's structure and ground state.", "The gap in r²SCAN+rVV10 is typically 20 to 30% too narrow, by our tests."], "caution": "The crystal's structure or ground state is in some doubt; see the notes after the results.", "structure": {"cell": {"a": 4.005, "b": 21.856, "c": 6.589}, "sites": [["Y", "4b", 0.25, 0.1692, 0], ["Al", "4b", 0.25, 0.3805, 0.0677], ["Se", "4b", 0.25, 0.0718, 0.7078], ["Se", "4b", 0.25, 0.2807, 0.2311], ["Se", "4b", 0.25, 0.3914, 0.7138]], "relaxed_in": "r²SCAN+rVV10", "starting_structure": "a calculated one from the Alexandria database"}, "values": {"largest_r_pm_per_V": 3.01, "largest_n3r_pm_per_V": 40.5, "largest_n3r_over_the_permittivity_along_the_field_pm_per_V": 3.9, "of_the_largest_r": {"light_polarised": "along c", "field": "along c", "electrons_part_pm_per_V": 1.61, "ions_part_pm_per_V": 1.4, "clamped_permittivity_along_the_field": 10.4, "vibrations_that_give_most": [{"frequency_cm-1": 166, "part_pm_per_V": 1.34, "kinetic_energy": "68% on Se and 30% on Y"}, {"frequency_cm-1": 142, "part_pm_per_V": 0.56, "kinetic_energy": "82% on Se and 14% on Y"}, {"frequency_cm-1": 395, "part_pm_per_V": -0.44, "kinetic_energy": "86% on Al and 14% on Se"}]}, "r_pm_per_V": {"r33": 3.01, "r23": -1.45, "r51": -0.88, "r13": -0.78, "r42": -0.28}, "electrons_parts_pm_per_V": {"r33": 1.61, "r23": 0.01, "r51": -1.12, "r13": -1.12, "r42": 0.0}, "ions_parts_pm_per_V": {"r33": 1.4, "r23": -1.46, "r51": 0.23, "r13": 0.34, "r42": -0.29}, "refractive_indices_for_light_polarised": {"along a": 2.378, "along b": 2.094, "along c": 2.378}}, "ground_state": {"method": "r²SCAN+rVV10", "program": "dft", "energy_above_hull_meV_per_atom": 35, "magnetic_order": "none"}, "notes_on_the_results": {"notes": ["The electrons' response keeps r²SCAN's own gap, which is about 2.3 eV on its k-mesh, though a mesh can miss the band edges. The cell is clamped, as above its acoustic resonances, so the part that a piezoelectric strain adds is left out.", "The product n³r is largest for about the same light and field as r.", "The ratio of n³r to the clamped permittivity along the field is largest for about the same light and field as r.", "The remaining notes are on the crystal's structure and ground state.", "In a separate calculation of its elastic constants at 0 K, a strain lowered the structure's energy, so it came out mechanically unstable. These values are for it undistorted.", "Another structure of this formula, one from Alexandria in space group Pm, lies 10 meV per atom below the crystal."]}, "run_times": {"this_property": ["r²SCAN DFPT Raman tensors and χ⁽²⁾ with their ground state (10 atoms, 36 k-points, 243-point k-mesh for the density and further k-points of its own for the field's response): 2.2 min on 16 vCPUs (AMD EPYC).", "r²SCAN+rVV10 finite-difference Γ-point phonons with their ground state (10 atoms, 60 k-points): 1.8 min on 16 vCPUs (Intel Xeon).", "r²SCAN DFPT permittivity and Born charges with their ground state (10 atoms, 60 k-points, further k-points of its own for the field's response): 36 s on 16 vCPUs (Intel Xeon).", "Together these used 73 vCPU-minutes."]}}